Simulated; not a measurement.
{"formula": "LaBiF6", "space_group": "Amm2", "property": "piezoelectric response", "method": {"name": "r²SCAN, from the Berry phases and stresses of strained cells, the Born charges and the vibrations at Γ, at 0 K", "program": "dft", "known_error": "In our tests of r²SCAN on three crystals like wurtzite, d₃₃ was 2 to 20% from the measured one, and a soft crystal's coefficients, or those whose electrons' and atoms' parts largely cancel, can be much further off."}, "notes": ["The values leave out spin–orbit coupling.", "The remaining notes are on the crystal's structure and ground state.", "Without spin–orbit coupling, the gap in r²SCAN of a compound of Pb, Bi or Po can be far wider than the real one, as it is in PbTe and Bi₂Te₃.", "With spin–orbit coupling a gap in r²SCAN is usually too narrow, so it needn't be nearer the real one than the gap without."], "structure": {"cell": {"a": 7.31, "b": 3.891, "c": 7.818}, "sites": [["La", "2a", 0, 0, 0], ["Bi", "2b", 0.5, 0, 0.4684], ["F", "2a", 0, 0, 0.6919], ["F", "2b", 0.5, 0, 0.752], ["F", "4c", 0.1796, 0, 0.3885], ["F", "4c", 0.3282, 0, 0.0594]], "relaxed_in": "r²SCAN", "starting_structure": "a calculated one, made by putting other elements into a structure from the Materials Project or the Crystallography Open Database and relaxing it with the learned potential PET-OMat"}, "values": {"largest_longitudinal_e_C_per_m2": null, "largest_longitudinal_d_pC_per_N": null, "largest_shear_d_pC_per_N": null, "size_of_hydrostatic_d_pC_per_N": null, "largest_longitudinal_g_mV_m_per_N": null, "largest_thickness_coupling_k2_percent": null, "largest_shear_thickness_coupling_k2_percent": null, "largest_clamped_film_e31f_C_per_m2": null, "largest_harvesting_figure_GPa": null, "e_C_per_m2": null, "d_pC_per_N": null}, "ground_state": {"method": "r²SCAN", "program": "dft", "energy_above_hull_meV_per_atom": 22, "magnetic_order": "none"}, "notes_on_the_results": {"notes": ["No reliable coefficients were found. A vibration at Γ is imaginary, at 27i cm⁻¹, so in r²SCAN the crystal would distort, unless zero-point motion or heat holds it. The response to a strain is given only at a minimum. That vibration's kinetic energy is 53% Bi, 29% F and 17% La. Moving the atoms along the vibration at 27i cm⁻¹ would lower the space group to Pm."]}, "run_times": {"this_property": ["r²SCAN DFPT Γ-point phonons, permittivity and Born charges with their ground state (8 atoms, 108 k-points, further k-points of its own for the field's response): 18 s on 16 vCPUs (AMD EPYC)."]}}